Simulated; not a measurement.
{"formula": "SrTe", "space_group": "Fm-3m", "property": "the elastic constants, and the bulk, shear and Young's moduli", "method": {"name": "small strains, starting from the crystal as relaxed in BLYP", "program": "our DFT code", "run_in": "BLYP", "as_run": ["Our DFT code strained the relaxed crystal, in BLYP."], "in_general": "The cell is strained slightly along each independent direction, its atoms are relaxed, and the elastic constants are read from the stresses, in the ground state's own method and magnetic order. The moduli are Hill's means for a dense polycrystal at 0 K. They say how a perfect crystal gives at first, and nothing of when it yields or breaks. Our DFT code, VASP or ABINIT gives the forces and stresses, and our own scripts fit the constants to them. Outside our DFT code they also relax the atoms, and they correct VASP's stress for its cutoff."}, "notes": ["Our DFT code strained the relaxed crystal, in BLYP."], "structure": {"cell": {"a": 6.834}, "sites": [["Sr", "4a", 0, 0, 0], ["Te", "4b", 0.5, 0.5, 0.5]], "relaxed_in": "BLYP", "starting_structure": "a calculated one from the Materials Project"}, "values": {"bulk_modulus_in_GPa": 29, "shear_modulus_in_GPa": 19, "Young's_modulus_in_GPa": 48}, "notes_on_the_results": {"notes": ["Elastic constants in GPa (atoms relaxed under strains of about 1%): C₁₁ = 64.6, C₁₂ = 11.8, C₄₄ = 15.6.", "A polycrystal, by Hill's mean: bulk modulus 29.4 GPa, shear modulus 19.3 GPa, Young's modulus 47.5 GPa, Poisson's ratio 0.23."]}, "run_times": {"this_calculation": ["Our DFT code, BLYP relaxation in a fixed cell for the elastic constants, 2 runs (2 atoms, 6×6×6 k-mesh, 1 step): 2 to 3 s each on 4 vCPUs (AMD EPYC)."]}}